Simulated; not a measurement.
{"formula": "KTlBr4", "space_group": "Pnna", "property": "surface energy and band edges", "of": {"face": "(0 0 1)", "termination": "2 Br, with TlBr2 at 1.41 Å beneath it as cut"}, "method": {"name": "r²SCAN+rVV10 on a slab, with HSE06 for the band edges that are marked so", "program": "dft", "known_error": "In our tests on ten faces, ionisation energies were on average 0.4 eV off in HSE06 and 0.8 in r²SCAN, and up to 1.1 and 1.7 too low (MgO), and seven faces' affinities 0.3 and 0.4 eV off on average, and up to 0.9 and 1.2; the surface energy is untested."}, "notes": ["The cut breaks 5.0 K–Br (3.38 Å) bonds per nm², for the two new faces together.", "The slab is bare and stoichiometric. A learned potential (PET-OMat) chose its cut and starting positions, from which r²SCAN+rVV10 relaxed it, with its middle held. A reconstruction may have been missed.", "The remaining notes are on the crystal's structure and ground state.", "The gap of a halide in r²SCAN+rVV10 is typically 25 to 35% too narrow, by our tests.", "With spin–orbit coupling a gap in r²SCAN+rVV10 is usually too narrow, so it needn't be nearer the real one than the gap without."], "structure": {"cell": {"a": 7.927, "b": 10.193, "c": 10.382}, "sites": [["K", "4d", 0.1779, 0.25, 0.25], ["Tl", "4c", 0.25, 0, 0.676], ["Br", "8e", 0.0088, 0.5462, 0.3232], ["Br", "8e", 0.1421, 0.6968, 0.959]], "relaxed_in": "r²SCAN+rVV10", "starting_structure": "a calculated one from the Materials Project", "slab": {"atoms": 48, "thickness_A": 20.8, "surface_cell": {"a": 7.93, "b": 10.19, "gamma": 90.0}}}, "values": {"surface_energy_J_per_m2": 0.14, "ionisation_energy_eV": 7.37, "electron_affinity_eV": 5.29, "ionisation_energy_hse06_eV": 7.81, "electron_affinity_hse06_eV": 5.0, "gap_at_face_eV": 2.08, "tensile_surface_stress_averaged_over_directions_N_per_m": 0.0, "outer_atoms_move_out_from_slab_middle_A": {"Br": -0.12}}, "ground_state": {"method": "r²SCAN+rVV10", "program": "dft", "energy_above_hull_meV_per_atom": 0, "magnetic_order": "none"}, "notes_on_the_results": {"notes": ["The values leave out spin–orbit coupling, which takes the crystal's gap from 2.08 to 1.96 eV, and can move both band edges."]}, "run_times": {"this_property": ["The learned potential PET-OMat, first guess at the structure, which DFT may not use (24 atoms): 12 s on 4 vCPUs (AMD EPYC).", "The learned potential PET-OMat, screening and relaxations of candidate slabs, 3 runs (at most 128 atoms): from 1.8 min (1 face) to 11 min (14 faces) on 16 vCPUs (AMD EPYC), summing to 15 min.", "r²SCAN+rVV10 relaxation in a fixed cell, 8 runs (cell with vacuum): from 20 s (24 atoms, 6 k-points, 6 steps) to 1.9 min (72 atoms, 4 k-points, 9 steps) on 16 vCPUs (AMD EPYC), summing to 6.9 min.", "r²SCAN+rVV10 single point, 10 runs (cell with vacuum): from 11 s (24 atoms, 6 k-points) to 47 s (72 atoms, 4 k-points) on 16 vCPUs (AMD EPYC), summing to 3.9 min.", "r²SCAN+rVV10 single point, 5 runs (24 atoms): from 15 s (18 k-points) to 30 s (4 k-points, cell with vacuum) on 4 vCPUs (AMD EPYC), summing to 1.8 min.", "r²SCAN+rVV10 single point with band energies, 5 runs: from 9 s (24 atoms, 3×3×3 k-mesh, bands at 1 k-point) to 85 s (72 atoms, 4 k-points, bands at 12 k-points, cell with vacuum) on 16 vCPUs (AMD EPYC), summing to 4.3 min.", "r²SCAN+rVV10 single point with band energies (24 atoms, 12 k-points, bands at 1 k-point): 19 s on 4 vCPUs (AMD EPYC).", "HSE06 single point with band energies (24 atoms, 12 k-points, bands at 2 k-points): 26 s on 32 vCPUs (AMD EPYC).", "HSE06 single point, 4 runs (cell with vacuum): from 38 s (24 atoms, 4 k-points) to 79 s (48 atoms, 2 k-points) on 16 vCPUs (AMD EPYC), summing to 3.7 min.", "Together these used 9.4 vCPU-hours.", "These runs were for 4 cuts of its faces together."]}}